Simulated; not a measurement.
{"formula": "Fe3Ni3Ga2", "space_group": "Pmmm", "property": "orbital make-up of the electronic states", "method": {"name": "r²SCAN, with Löwdin's projections of the states", "program": "our DFT code", "known_error": "In our tests on 61 crystals, our DFT code and VASP agreed within 0.05 eV on a centre and 1 point on a share nine times in ten, but another choice of orbitals often changes a share by 10 to 60% of itself, and typically moves a centre by 0.1 eV, or by 0.3 for an early metal's d and 0.7 for a metal's p."}, "notes": ["Our DFT code projects the states on free atoms' orbitals, made orthogonal by Löwdin's method, and our own script averages over energy, so counts and shares are approximate.", "A shell's centre is the mean energy of the middle 80% of its filled states, over all its element's atoms, and its marks are the means around their 10% and 90% points. Its count includes its share of the bonds, so a formally empty shell has one too.", "Energies are from the Fermi level, and states are counted down to −12 eV, or −17 for Ga 4s and Ga 4p. A shell may have gaps between its marks, so its centre is a mean and needn't be a level. Weight in a distant band can pull a mark far out, and the centre too.", "Densities of states are of both spins, and are converged to about 5%, except beside narrow peaks and in dips. Those at the Fermi level are averaged over about 0.1 eV, so beside a steep edge they take in its tail.", "The rest of the states lies in shells that aren't named, such as most elements' outer s, or in no orbital, as between the atoms. Most metals' empty p shells aren't projected on, so their neighbours' counts and shares take in part of that weight.", "The remaining notes are on the crystal's structure and ground state.", "r²SCAN puts the magnetic metals Cr, Fe and Co too low in energy beside many of their compounds, so one that has been made can seem unstable, most of all where that element is among its competing phases.", "r²SCAN can give a metal moments that are too large, or that the real one lacks, and can choose the wrong order."], "values": {"filled_shells": {"Fe 3d": {"electrons_per_atom": 6.7, "centre_eV": -3.09, "lower_mark_eV": -5.0, "upper_mark_eV": -1.0}, "Ni 3d": {"electrons_per_atom": 8.8, "centre_eV": -2.22, "lower_mark_eV": -3.9, "upper_mark_eV": -1.0}, "Ga 4s": {"electrons_per_atom": 1.3, "centre_eV": -7.55, "lower_mark_eV": -9.9, "upper_mark_eV": -2.2}, "Ga 4p": {"electrons_per_atom": 2.7, "centre_eV": -4.26, "lower_mark_eV": -7.4, "upper_mark_eV": -1.3}}, "states_at_the_fermi_level_per_eV_per_atom": 0.44, "mean_states_per_eV_per_atom_in_ranges_from_the_fermi_level": {"−1.5 to 0 eV": 1.0, "−0.3 to 0 eV": 0.36, "0 to 0.3 eV": 0.76, "0 to 1.5 eV": 0.74}, "shares_at_the_fermi_level_percent": {"Fe 3d": 43, "Ni 3d": 37, "Ga 4p": 12, "Ga 4s": 2, "the rest": 6}, "states_at_the_fermi_level_per_eV_per_atom_of_its_element": {"Fe 3d": 0.5, "Ni 3d": 0.44, "Ga 4s": 0.036, "Ga 4p": 0.21}}, "structure": {"cell": {"a": 3.631, "b": 3.725, "c": 6.963}, "sites": [["Fe", "1a", 0, 0, 0], ["Fe", "2s", 0.5, 0, 0.2477], ["Ni", "1c", 0, 0, 0.5], ["Ni", "1f", 0.5, 0.5, 0], ["Ni", "1h", 0.5, 0.5, 0.5], ["Ga", "2r", 0, 0.5, 0.2587]], "relaxed_in": "r²SCAN", "starting_structure": "a calculated one from the Alexandria database"}, "ground_state": {"method": "r²SCAN", "program": "our DFT code", "energy_above_hull_meV_per_atom": 50, "magnetic_order": "antiferromagnetic"}, "notes_on_the_results": {"notes": ["Within 1.5 eV of the Fermi level the density of states, per eV and atom and averaged over about 0.1 eV, is highest (1.78) at −1.35 eV. Within 1.5 eV of the Fermi level it is lowest (0.35) at −0.15 eV."]}, "run_times": {"this_property": ["Our DFT code, r²SCAN single point with density of states (16 atoms, 300 k-points, 1,620-point k-mesh for the density of states, spin-polarised): 79 s on 16 vCPUs (AMD EPYC)."]}}